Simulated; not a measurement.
{"formula": "V4GaC2", "space_group": "Cmcm", "property": "orbital make-up of the electronic states", "method": {"name": "r²SCAN, with Löwdin's projections of the states", "program": "our DFT code", "known_error": "In our tests on 61 crystals, our DFT code and VASP agreed within 0.05 eV on a centre and 1 point on a share nine times in ten, but another choice of orbitals often changes a share by 10 to 60% of itself, and typically moves a centre by 0.1 eV, or by 0.3 for an early metal's d and 0.7 for a metal's p."}, "notes": ["Our DFT code projects the states on free atoms' orbitals, made orthogonal by Löwdin's method, and our own script averages over energy, so counts and shares are approximate.", "A shell's centre is the mean energy of the middle 80% of its filled states, over all its element's atoms, and its marks are the means around their 10% and 90% points. Its count includes its share of the bonds, so a formally empty shell has one too.", "Energies are from the Fermi level, and states are counted down to −17 eV. A shell may have gaps between its marks, so its centre is a mean and needn't be a level. Weight in a distant band can pull a mark far out, and the centre too.", "Densities of states are of both spins, and are converged to about 5%, except beside narrow peaks and in dips. Those at the Fermi level are averaged over about 0.1 eV, so beside a steep edge they take in its tail.", "The rest of the states lies in shells that aren't named, such as most elements' outer s, or in no orbital, as between the atoms. Most metals' empty p shells aren't projected on, so their neighbours' counts and shares take in part of that weight."], "caution": "The crystal's structure or ground state is in some doubt; see the notes after the results.", "structure": {"cell": {"a": 3.044, "b": 9.905, "c": 10.394}, "sites": [["V", "4a", 0, 0, 0], ["V", "4c", 0, 0.4099, 0.25], ["V", "8f", 0, 0.2565, 0.605], ["Ga", "4c", 0, 0.1077, 0.25], ["C", "8f", 0, 0.3655, 0.0595]], "relaxed_in": "r²SCAN", "starting_structure": "a calculated one from the Alexandria database"}, "values": {"filled_shells": {"V 3d": {"electrons_per_atom": 3.9, "centre_eV": -2.55, "lower_mark_eV": -6.3, "upper_mark_eV": -0.5}, "Ga 4s": {"electrons_per_atom": 1.2, "centre_eV": -7.35, "lower_mark_eV": -8.7, "upper_mark_eV": -4.2}, "Ga 4p": {"electrons_per_atom": 2.5, "centre_eV": -3.13, "lower_mark_eV": -6.8, "upper_mark_eV": -1.6}, "C 2p": {"electrons_per_atom": 3.3, "centre_eV": -4.43, "lower_mark_eV": -6.0, "upper_mark_eV": -3.0}}, "states_at_the_fermi_level_per_eV_per_atom": 0.55, "mean_states_per_eV_per_atom_in_ranges_from_the_fermi_level": {"−1.5 to 0 eV": 0.51, "−0.3 to 0 eV": 0.58, "0 to 0.3 eV": 0.62, "0 to 1.5 eV": 0.83}, "shares_at_the_fermi_level_percent": {"V 3d": 92, "Ga 4p": 3, "C 2p": 3, "the rest": 2}, "states_at_the_fermi_level_per_eV_per_atom_of_its_element": {"V 3d": 0.89, "Ga 4s": 0.006, "Ga 4p": 0.1, "C 2p": 0.05}}, "ground_state": {"method": "r²SCAN", "program": "our DFT code", "energy_above_hull_meV_per_atom": 51, "magnetic_order": "antiferromagnetic", "kind_of_order_is_decided_in_this_method": false}, "notes_on_the_results": {"notes": ["Within 1.5 eV of the Fermi level the density of states, per eV and atom and averaged over about 0.1 eV, is highest (1.35) at the upper end of that range. Within 1.5 eV of the Fermi level it is lowest (0.34) at −0.40 eV.", "The remaining notes are on the crystal's structure and ground state.", "The magnetic order is undecided, since the lowest states are too close to rank with confidence. Only some starts reach its moments, and DFT often gives such a metal moments that the real one lacks, so this one's may not be real."]}, "run_times": {"this_property": ["Our DFT code, r²SCAN single point with density of states (28 atoms, 192 k-points, 1,078-point k-mesh for the density of states, spin-polarised): 4.3 min on 16 vCPUs (AMD EPYC)."]}}